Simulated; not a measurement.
{"formula": "Rb5GeP3", "space_group": "Pnma", "property": "Bader charges", "method": {"name": "r²SCAN+rVV10, with Bader's analysis of the density", "program": "our DFT code", "known_error": "In our tests on over 100 crystals, our DFT code's and VASP's mean charges of an element differed by 0.01 e in the median, and by about 0.3 e at most, in perchlorates, where our DFT code's match a calculation with all the electrons."}, "notes": ["A Bader charge is not an oxidation state: in a salt it's usually smaller, and in an alloy it also counts how the atoms share the space.", "Our own script averages the atoms' charges, and gives any maximum of the density on a bond between two like atoms of a non-metal or metalloid to those atoms."], "caution": "The crystal's structure or ground state is in some doubt; see the notes after the results.", "structure": {"cell": {"a": 13.851, "b": 5.534, "c": 15.164}, "sites": [["Rb", "4c", 0.0539, 0.25, 0.1529], ["Rb", "4c", 0.066, 0.25, 0.4459], ["Rb", "4c", 0.1167, 0.25, 0.6828], ["Rb", "4c", 0.2807, 0.25, 0.287], ["Rb", "4c", 0.3553, 0.25, 0.5455], ["Ge", "4c", 0.2614, 0.25, 0.9261], ["P", "4c", 0.1, 0.25, 0.9057], ["P", "4c", 0.3135, 0.25, 0.0672], ["P", "4c", 0.3665, 0.25, 0.8107]], "relaxed_in": "r²SCAN+rVV10", "starting_structure": "a measured one from the Crystallography Open Database"}, "values": {"mean_charges_e": {"Rb": 0.74, "Ge": 0.38, "P": -1.36}, "mean_basin_volumes_Å3": {"Rb": 28.8, "Ge": 20.9, "P": 41.9}}, "ground_state": {"method": "r²SCAN+rVV10", "program": "our DFT code", "energy_above_hull_meV_per_atom": 0, "magnetic_order": "none"}, "notes_on_the_results": {"notes": ["The remaining notes are on the crystal's structure and ground state.", "At its size, the gap in r²SCAN+rVV10 is typically 20 to 40% too narrow, by our tests, and can be under half the real one."]}, "run_times": {"this_property": ["Our DFT code, r²SCAN+rVV10 single point with Bader charges (36 atoms, 40 k-points): 46 s on 16 vCPUs (AMD EPYC)."]}}